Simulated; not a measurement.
{"what": "Modifying a surface, as before an etch: added HCl, on Ge(100)-(2×1), with one H on each dimer atom", "coverage": "2 HCl molecules in the cell, which is 1.6 per nm², or 1/4 for each (1×1) cell of the unreconstructed face", "series": "The coverage changes, through 1, 2, 3, 4 and 6 in the cell.", "method": "Plane-wave PAW DFT in our DFT code, with a smooth cutoff centred on 570 eV, a Γ-centred 3×3 mesh, a dipole correction, and Gaussian smearing of 0.02 eV, extrapolated to zero. Slabs and gases were relaxed in r²SCAN+rVV10. RPBE, rev-vdW-DF2 and HSE06 are single points on the r²SCAN+rVV10 structures and lattice, and of those only rev-vdW-DF2 has dispersion. The cell keeps the untreated lattice, so a modified layer can be strained. Energies have no zero-point, thermal or spin–orbit terms, and none is a barrier. Each slab's energy had a search for lower electronic states, spin-polarised ones included (a lighter one in HSE06). Each gas is the lowest of a few shapes, in each functional's own lowest spin, which needn't be the measured ground state.", "starting_surface": "Ge₅₆H₂₄, over 128.0 Å². The slab was cut from the bulk crystal, with 7 atomic layers and an H-capped back. The lowest 2 layers and their H are held.", "search": "Basin hopping with short anneals, on the learned potentials PET-MAD-XS and PET-MAD-S (1.6), which have no spin, tried 4,983 structures, with the added atoms on the surface, in its bonds and beneath it. From the lowest, 200 more were tried on another learned potential. The lowest structures on like materials and with other added elements were also tried here, first on a learned potential. The surface's own atoms could move, but none was added or lost. A structure didn't count if a molecule had come off (but for a hydride that hydrogen bonds hold), if two like added atoms had bonded, if one lay among the held atoms, or if it stood over 6 Å above the starting top. DFT calculated 20 of them and relaxed 15, with PET-MAD-S choosing the optimiser's steps. The lowest in this cell needn't be the real surface's form, nor one that it can reach.", "known_errors": "This kind's check against measurements passed for structures, and missed for energies and levels. In r²SCAN+rVV10, 25 bond lengths of adatoms on metals, Si and Ge were off by a mean 1.3% (0.03 Å), and the commonest site was right in all 30 layers, though for I on Ni(100) the lowest structure was a rebuilt one, and not the measured overlayer. It overbound H, O, Cl and I on metals by a mean 12% of the bond to the free atom (0.41 eV in 14 cases, against a mark of 8%), and by 28% in the four with a halogen. On those 14, rev-vdW-DF2 erred by 12% and RPBE by 5%. They take the lowest calculated coverage, which can be below the measured one. In r²SCAN+rVV10, eight changes of a work function, ionisation energy or electron affinity were off by a mean 38% (0.51 eV, against a mark of 25%), and 11 of 12 measured signs were right. The largest error was 87% (2.6 eV), for O on diamond, where the search found a rebuilt layer that the real surface needn't have. No binding energy was checked on a semiconductor. Against nine measured enthalpies of reactions among main-group gases, the bare electronic energies were off by a mean 2% (0.16 eV) in r²SCAN+rVV10, 8% in RPBE, 5% in rev-vdW-DF2 and 2% in HSE06. Against four of tungsten's fluorides, which also lack spin–orbit coupling, r²SCAN+rVV10 overbound by a mean 7% (0.9 eV). Removal energies haven't been checked against measurements, and aren't etch rates. They can jump by several eV between coverages, with how well the hole heals. Of about 1,600 whose remaining atoms another calculation also reached, a fifth were over 10% lower with the rest in its lowest known form. RPBE's removal energies can be far below the others'. In one test each on Si, TiN and HfO₂, relaxing the slabs in RPBE at its own volume raised them by 1, 5 and 19% (up to 0.65 eV), which closed under a fifth of that difference. A second search, twice as hard and from another seed, ended over 0.05 eV a cell above or below the first in 3 of 78 plain overlayers, and in 33 of 76 rebuilt layers. Those 33 differed by a median 3% of the mean reaction energy (0.04 eV), and four by over 10%. On the same structures and one k-point, VASP differed from our DFT code by a mean 0.7% in both 173 reaction energies (0.01 eV) and 100 removal energies (0.03 eV). Lower structures can still have been missed. A rebuilt layer's shift of levels depends on the structure that its search ended in, which all the methods share. In 76 such layers a second search moved it by a mean 22% (0.24 eV) in r²SCAN+rVV10, and by up to 2 eV, with a change of sign. It moved 78 plain overlayers' shifts by a mean 4%, and seven of those by 0.05 to 0.5 eV.", "lowest_structure_in_r²SCAN+rVV10": "Back bonds broken in the cell: 2. Added atoms that lie beneath a neighbour: 0. Still whole: 0 of the 2 HCl.", "reaction_energies_eV (negative is downhill)": [{"reaction": "HCl(g) → HCl(surface, split or whole)", "mean_from_the_starting_surface": {"r²SCAN+rVV10": -0.7, "RPBE": -0.26, "rev-vdW-DF2": -0.64, "HSE06": -0.43}, "methods_on_its_sign": "they agree", "mean_from_1_to_2_in_the_cell": {"r²SCAN+rVV10": -0.71, "RPBE": -0.3, "rev-vdW-DF2": -0.67, "HSE06": -0.44}}], "taking_off_an_atom": {"about": "The energy to take one atom of the surface into the gas, alone or with ligands from within 5 Å. PET-MAD-S ranked up to 12 unlike atoms that have enough within that reach, mostly with only their own and the nearest others, and DFT relaxed what the easiest of those left behind. That had no further search, so each value is an upper bound on its reaction's energy in this cell. A lone atom was taken from a modified site. Bonds and moves are net changes, since a like atom can drop into the hole. Only these products were tried.", "from_this_surface": [{"leaves_as": "GeH₂(g)", "its_unpaired_electrons_in_r²SCAN+rVV10": 0, "energy_eV": {"r²SCAN+rVV10": 3.99, "RPBE": 2.67, "rev-vdW-DF2": 3.28, "HSE06": 3.69}, "methods_on_the_sign": "they agree", "bonds_cut": {"Ge–Ge": 2}, "its_ligands": "It had 2 of its 2 ligands already.", "atoms_tried": 12, "largest_move_of_the_rest_Å": 0.44}, {"leaves_as": "GeCl₂(g)", "its_unpaired_electrons_in_r²SCAN+rVV10": 0, "energy_eV": {"r²SCAN+rVV10": 3.64, "RPBE": 2.06, "rev-vdW-DF2": 2.78, "HSE06": 3.2}, "methods_on_the_sign": "they agree", "bonds_cut": {"Ge–Ge": 3, "Ge–H": 1, "Ge–Cl": 2}, "net_bonds_gained_by_the_rest": {"Ge–H": 2}, "its_ligands": "It had none of its 2 ligands, and took 2 from other atoms.", "atoms_tried": 2, "largest_move_of_the_rest_Å": 2.02, "with_the_rest_in_its_lowest_known_form": {"about": "Another calculation reached a lower structure of the remaining atoms, by taking GeF₂ off the surface with added HF (2 in the cell). Getting there from this one may take several hops, which weren't calculated.", "energy_eV": {"r²SCAN+rVV10": 2.79, "RPBE": 1.33, "rev-vdW-DF2": 2.11, "HSE06": 2.37}}}], "from_the_starting_surface": [{"leaves_as": "GeH(g)", "its_unpaired_electrons_in_r²SCAN+rVV10": 1, "energy_eV": {"r²SCAN+rVV10": 5.78, "RPBE": 4.53, "rev-vdW-DF2": 5.07, "HSE06": 5.62}, "methods_on_the_sign": "they agree", "bonds_cut": {"Ge–Ge": 3}, "its_ligands": "It had 1 of its 1 ligand already.", "atoms_tried": 3, "largest_move_of_the_rest_Å": 1.47, "with_the_rest_in_its_lowest_known_form": {"about": "Another calculation reached a lower structure of the remaining atoms, by taking GeI off the surface with H replaced by I (1 in the cell). Getting there from this one may take several hops, which weren't calculated.", "energy_eV": {"r²SCAN+rVV10": 5.58, "RPBE": 4.3, "rev-vdW-DF2": 4.84, "HSE06": 5.41}}}]}, "the_modified_layer": {"about": "All in r²SCAN+rVV10, as means over each group. For the surface's own atoms, two numbers are the values before and after the modification. Bonds are judged by distance. A back bond joins two of the starting surface's atoms, other than H and terminal groups, and counts as broken once it's 25% longer or another atom has gone into it. ICOHP (more negative for a stronger covalent bond, and not a bond energy) and the bond order ICOBI come from our DFT code's own, still provisional projection, and compare only between bonds of the same elements. Bader's charges are left out where their basins are in doubt. Löwdin's depend on the projection, and show only trends.", "added_atoms": [{"atoms": "2 Cl, bonded to 1 Ge", "height_over_those_Å": 2.09, "Bader_charge_e": -0.56, "Löwdin_charge_e": -0.26, "Cl–Ge": {"length_Å": 2.19, "ICOHP_eV": -6.05, "ICOBI": 0.85}}, {"atoms": "2 H, bonded to 1 Ge", "height_over_those_Å": 0.59, "Bader_charge_e": -0.32, "Löwdin_charge_e": -0.03, "H–Ge": {"length_Å": 1.537, "ICOHP_eV": -5.95, "ICOBI": 0.94}}], "lowest_and_highest_added_atom_over_the_starting_top_Å": [-0.74, 0.6], "mean_distance_to_the_nearest_like_added_atom_Å": {"Cl": 5.48, "H": 4.02}, "the_surface's_atoms": [{"atoms": "2 Ge, bonded to 1 Cl of the added atoms", "rise_Å": -0.05, "Bader_charge_e": [0.31, 0.47], "change_of_Löwdin_charge_e": 0.21, "back_bonds_an_atom": {"before": 3.0, "kept": 3.0}, "kept_back_bonds": {"to": "Ge", "length_Å": [2.463, 2.476], "ICOHP_eV": [-5.08, -5.02], "ICOBI": [0.9, 0.855]}}, {"atoms": "2 Ge, bonded to 1 H of the added atoms", "rise_Å": 0.13, "Bader_charge_e": [0.31, 0.64], "change_of_Löwdin_charge_e": 0.08, "back_bonds_an_atom": {"before": 3.0, "kept": 2.0, "broken": 1.0}, "kept_back_bonds": {"to": "Ge", "length_Å": [2.447, 2.435], "ICOHP_eV": [-5.22, -5.28], "ICOBI": [0.906, 0.92]}}], "broken_back_bonds_in_the_cell": 2}, "levels_eV": {"about": "The edges are the highest filled and lowest empty levels on the mesh, from the vacuum over the top face. The whole slab's are often states of its untreated back, so the upper half's take only levels with a third or more of their weight above about the starting slab's middle, and can jump by 1 eV or more as a level crosses that share. They are a thin slab's, which may be surface states, and aren't the bulk's ionisation energy or electron affinity.", "edges": {"r²SCAN+rVV10": {"before": {"whole_slab": [-4.92, -3.54], "upper_half": [-4.92, -3.54]}, "after": {"whole_slab": [-5.46, -3.9], "upper_half": [-5.46, -3.9]}}, "HSE06": {"before": {"whole_slab": [-5.09, -3.35], "upper_half": [-5.09, -3.35]}, "after": {"whole_slab": [-5.67, -3.76], "upper_half": [-5.67, -3.76]}}}, "rise_of_the_vacuum_level_over_the_held_atoms'_potential": {"r²SCAN+rVV10": 0.57, "RPBE": 0.54, "rev-vdW-DF2": 0.54, "HSE06": 0.6}}, "other_structures": {"others_that_r²SCAN+rVV10_relaxed_to_within_0.01_to_0.2_eV_a_cell": 8}, "structure": {"about": "Relaxed in r²SCAN+rVV10, in Cartesian Å, and without its 56 deepest atoms.", "cell": [[11.313, 0.0, 0.0], [0.0, 11.313, 0.0], [0.0, 0.0, 30.0]], "added": ["Cl 2.74 8.58 13.30", "Cl 2.92 2.74 13.30", "H 9.58 1.69 11.99", "H 7.38 9.64 11.96"], "others": ["H 5.48 0.17 12.72", "H 0.18 11.14 12.72", "H 9.04 7.92 12.57", "H 7.90 3.42 12.55", "H 6.30 5.04 12.53", "H 10.64 6.31 12.51", "H 1.09 4.61 12.07", "H 4.54 6.72 12.03", "Ge 0.09 5.57 11.41", "Ge 5.55 5.75 11.41", "Ge 8.60 2.71 11.39", "Ge 8.37 8.62 11.39", "Ge 5.16 0.51 11.26", "Ge 0.50 10.80 11.26", "Ge 2.27 9.03 11.21", "Ge 3.38 2.28 11.21", "Ge 7.06 7.07 10.03", "Ge 9.91 4.24 10.03", "Ge 9.93 9.86 10.01", "Ge 1.36 7.09 10.01", "Ge 7.04 1.45 10.01", "Ge 4.30 4.22 10.00", "Ge 4.19 9.98 9.99", "Ge 1.47 1.34 9.99"]}, "run_times": ["r²SCAN+rVV10 relaxation of the starting surface in our DFT code, with other functionals' single points (80 atoms): 1,788 s on 16 vCPUs (Intel Xeon).", "r²SCAN+rVV10 relaxations of a gas in our DFT code, with other functionals' single points, 4 runs (2 to 3 atoms): 291 to 582 s each on 8 vCPUs (AMD EPYC).", "relaxations with the treatment undone, on the learned potential PET-MAD-S (1.6): 20 s on 16 vCPUs (AMD EPYC 9755).", "r²SCAN+rVV10 relaxations of the surfaces that products leave behind, in our DFT code, with other functionals' single points, 2 runs (78 to 81 atoms): 3,274 to 8,204 s each on 16 vCPUs (AMD EPYC, Intel Xeon).", "HSE06 single points in our DFT code, from r²SCAN+rVV10's states, 2 runs (80 to 84 atoms): 100 to 129 s each on one H100.", "a look for atoms to remove, on the learned potential PET-MAD-S (1.6), 2 runs: 40 to 66 s each on 16 vCPUs (Intel Xeon).", "basin hopping on the learned potentials PET-MAD-XS and PET-MAD-S (1.6), 2 runs (84 atoms): 825 to 1,029 s each on 16 vCPUs (AMD EPYC).", "random changes to structures, with no calculation: 5 s on 4 vCPUs (AMD EPYC).", "relaxations with a learned potential, and not DFT, 3 runs (84 atoms): 1 to 14 s each on one shared H100.", "r²SCAN+rVV10 relaxations of a coverage's candidates in our DFT code, with other functionals' single points (84 atoms): 2,455 s on 16 vCPUs (AMD EPYC)."]}